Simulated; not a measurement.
{"formula": "Zr4AuGeC2", "space_group": "P-6m2", "property": "electric field gradients and quadrupole couplings", "method": {"name": "r²SCAN", "program": "dft", "known_error": "These runs use's own PAW data, which differ from the ground state's."}, "notes": ["The gradients are for atoms at rest. Vzz is the tensor's principal value of largest size. A coupling is the size of eQVzz/h, for the isotope's tabulated quadrupole moment Q (Stone, IAEA, INDC(NDS)-0833, 2021). A site's number counts its element's sites in the structure's order.", "Spin–orbit coupling is left out, which can move the gradients at and beside Au. In our tests it moved some heavy elements' by next to nothing, and Bi's in Bi₂Se₃ by over half.", "At Zr1, Zr2, Ge and C, a coarser mesh of k-points may change the gradient by up to a quarter, or by 0.04 × 10²¹ V/m² where it is small."], "values": {"sites": {"Zr1": {"Vzz_1e21_V_per_m2": 1.07, "asymmetry": 0.0, "isotope": "91Zr", "quadrupole_coupling_size_MHz": 4.56, "highest_NQR_line_MHz": 1.37}, "Zr2": {"Vzz_1e21_V_per_m2": 1.26, "asymmetry": 0.0, "isotope": "91Zr", "quadrupole_coupling_size_MHz": 5.37, "highest_NQR_line_MHz": 1.61}, "Au": {"Vzz_1e21_V_per_m2": -29.7, "asymmetry": 0.0, "Vzz_axis": "along c", "isotope": "197Au", "quadrupole_coupling_size_MHz": 393, "highest_NQR_line_MHz": 196}, "Ge": {"Vzz_1e21_V_per_m2": -21.8, "asymmetry": 0.0, "isotope": "73Ge", "quadrupole_coupling_size_MHz": 103, "highest_NQR_line_MHz": 17.2}, "C": {"Vzz_1e21_V_per_m2": 0.05, "asymmetry": 0.0}}}, "structure": {"cell": {"a": 3.342, "c": 13.889}, "sites": [["Zr", "2g", 0, 0, 0.3452], ["Zr", "2h", "1/3", "2/3", 0.1608], ["Au", "1a", 0, 0, 0], ["Ge", "1d", "1/3", "2/3", 0.5], ["C", "2i", "2/3", "1/3", 0.254]], "relaxed_in": "r²SCAN", "starting_structure": "a calculated one from the Open Quantum Materials Database"}, "ground_state": {"method": "r²SCAN", "program": "dft", "energy_above_hull_meV_per_atom": 77, "magnetic_order": "none"}, "notes_on_the_results": {"notes": ["By Löwdin's projections in the DFT code, Au's d orbitals hold 9.60 electrons, and dxy + dx²−y² − (dxz + dyz)/2 − dz² is +0.07, with z along the axis of Vzz. These counts move charge from anions to cations, so they compare only between sites with like neighbours, and to about 0.03 electron. A positive imbalance makes Vzz more positive, but uneven p orbitals, which aren't counted, often outweigh it.", "The gradient at Au is less sure than the known error says. Those of linear gold(I) were 11 to 38% too small, and those of square-planar gold(III) up to 1.9 mm/s off, most of all where the measured one is near zero."]}, "run_times": {"this_property": ["r²SCAN single point with electric field gradients (8 atoms, 3,456 k-points): 1.8 min on 4 vCPUs (Intel Xeon).", "r²SCAN single point with electric field gradients on a coarser k-mesh as a check (8 atoms, 1,805 k-points): 44 s on 4 vCPUs (Intel Xeon).", "r²SCAN single point (8 atoms, 900 k-points): 23 s on 4 vCPUs (AMD EPYC).", "Together these used 12 vCPU-minutes."]}}